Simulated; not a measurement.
{"formula": "CrReO4", "space_group": "C2/m", "property": "plasma frequency and Fermi velocity", "method": {"name": "r²SCAN+U (U = 1 eV on Cr)", "program": "The DFT code and BoltzTraP2 26.3.1", "known_error": "In our tests on 28 metals, its plasma frequencies missed the measured ones by 13% in the median and were mostly too high, most of all in the magnets Fe and FeSn, at 1.7 and 2.6 times the measured."}, "notes": ["BoltzTraP2 interpolated the bands from 1310 irreducible k-points. The sums over the Fermi surface are at 300 K, without spin–orbit coupling, averaged over magnetic domains. The plasma frequency is Drude's, unscreened. All electrons are taken to have one mean free path λ, which isn't calculated. Correlations that make electrons heavier are left out.", "These figures depend on the U, and this method can leave a real Mott insulator metallic.", "These are the figures of the magnetic order that is given, and can change much with that order.", "The remaining notes are on the crystal's structure and ground state.", "A non-collinear magnetic order, of which none was calculated, may be lower.", "The magnetic orders were compared without spin–orbit coupling, which is strong on Re, and can change which is lowest.", "r²SCAN+U can choose the wrong magnetic order, or give one to a crystal that really has none."], "caution": "Some of these results are doubtful; see the notes after them.", "values": {"plasma_frequency_eV": 0.47, "rms_fermi_velocity_1e5_m_per_s": 1.11, "resistivity_times_mean_free_path_1e-16_ohm_m2": 258, "lowest_plasma_frequency_eV": 0.42, "highest_plasma_frequency_eV": 0.54, "resistivity_times_mean_free_path_along_best_axis_1e-16_ohm_m2": 205, "resistivity_times_mean_free_path_along_worst_axis_1e-16_ohm_m2": 321}, "structure": {"cell": {"a": 9.274, "b": 5.685, "c": 4.685, "beta": 92.22}, "sites": [["Cr", "4i", 0.2378, 0, 0.5077], ["Re", "4g", 0, 0.2772, 0], ["O", "4i", 0.094, 0, 0.8123], ["O", "4i", 0.3828, 0, 0.2138], ["O", "8j", 0.145, 0.2609, 0.2987]], "relaxed_in": "r²SCAN+U (U = 1 eV on Cr)", "starting_structure": "a measured one from the Crystallography Open Database"}, "ground_state": {"method": "r²SCAN+U", "program": "dft", "energy_above_hull_meV_per_atom": 0, "magnetic_order": "antiferromagnetic"}, "notes_on_the_results": {"notes": ["The plasma frequency is 0.54 eV along b, 0.46 at 23° from the normal to the ab plane and 0.42 at 3° from [10−1], with a root mean square of 0.47. On their own k-mesh, these sums have 0.072 states per eV and atom at the Fermi level.", "The resistivity times λ is 205 × 10⁻¹⁶ Ω m² along b, 275 at 23° from the normal to the ab plane and 321 at 3° from [10−1], with a harmonic mean of 258.", "In this method it has few carriers, whose number rests on a slight overlap of the bands, so these figures are only rough.", "The remaining notes are on the crystal's structure and ground state.", "An atom of Cr has a shortest bond of 1.94 Å, against 1.78 in the starting structure. So it may have ended in a higher spin state than the real crystal's, and then the structure, moments and gap aren't the real one's.", "In its magnetic order, a distortion strains the crystal by up to 0.3% and shifts atoms by up to 0.01 Å, which is averaged out in the structure that is given.", "The crystal comes out as a metal with its U, which suits insulators: a U favours moments, and an order of charges or orbitals that would open a gap can be missed."]}, "run_times": {"this_property": ["r²SCAN+U single point with band energies, 7 runs (24 atoms, 360 k-points, spin-polarised): from 73 s (bands at 181 k-points) to 2.1 min (bands at 463 k-points) on 16 vCPUs (AMD EPYC), summing to 12 min.", "BoltzTraP2, band interpolation and Boltzmann transport, 3 runs (24 atoms, 10 bands): from 4 s (181 irreducible k-points) to 7 s (1,310 irreducible k-points) on 4 vCPUs (Intel Xeon), summing to 15 s.", "Together these used 3.3 vCPU-hours."]}}